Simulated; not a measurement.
{"material": "Ccce AuSn₄(010) on Fm-3m ErAs(100)", "family": "joints between two conductors", "design": {"substrate": "ErAs", "film": "AuSn4", "fit": 1}, "method": "One abrupt interface between two stoichiometric slabs in vacuum, at 0 K, with the film strained to the substrate. Indices are on the axes of each space group's standard setting. Each crystal was relaxed beforehand in r²SCAN+rVV10 in VASP. The learned potential PET-MAD ranked its faces and endings, and with D3 chose the arrangement, and but for magnetic metals and some other magnets set the film's thinning and inner displacements and each slab's far face, which DFT holds as they are. r²SCAN+rVV10 in our DFT code (PAW, 480 eV, dipole correction) relaxed up to 6 Å on each side of the interface, and the same atoms of each slab alone, for up to three pairs of endings. The values are those of the pair with the highest work of separation less the cost of its two cuts, which is the potential's less what the bare slabs gain in DFT.", "check_against_measurements": {"summary": "The works were compared with published values for 30 pairs. The 6 pairs of solid elements, whose values rest on estimated surface energies, were 0.27 J/m² off (root mean square), but the 24 of a metal on a carbide, nitride or boride, mostly measured as liquid drops and then raised by 28% (the median by which the solid metals' calculated surface energies exceed their liquids' measured surface tensions), were 1.3 J/m² too high on average, and their differences hardly beat predicting none (1.15 against 1.26 J/m²). The work functions of 41 faces, nearly all of elements, were 0.31 eV off, and 0.11 eV too low on average. Works between other compounds, and the distance, are unchecked. About a fifth of the library was added after this comparison: most of its magnets, ordered alloys and semimetals, every crystal of over 24 atoms, and those with Pr, Nd or a noble gas.", "properties": {"work of separation": {"bar": "missed, with an error in a change of 1.18 J/m², against a bar of 0.45 and 1.44 for predicting no change", "least_change_taken_as_resolved": "1.45 J/m²"}, "contact potential": {"bar": "missed, with an error in a change of 0.41 eV, against a bar of 0.30 and 0.82 for predicting no change", "least_change_taken_as_resolved": "0.45 eV"}}}, "known_limit": "Where our DFT code holds a lanthanide's 4f shell in the core, it uses pslibrary's PAW files with an added f projector. That projector was set by agreement with VASP, so a repeat in VASP isn't wholly independent.", "warnings": ["The 4f electrons of Er are held in the core, as for a trivalent atom, by pslibrary's PAW files with an added f projector that was set by agreement with VASP.", "Nothing tests how far the two crystals would react in time, or whether this interface could be grown. Other faces, endings or oxygen contents can give very different values."], "caution": "Some of these results are doubtful; see the notes after them.", "substrate": {"formula": "ErAs", "space_group": "Fm-3m", "lattice_lengths_A": [5.739, 5.739, 5.739], "face": "(100)", "cells_in_the_ending": 1, "outer_planes_before_relaxing": "ErAs, ErAs at 2.9 Å", "on_the_relaxed_bare_face": "each element's outermost atom lies at a depth of 0.0 Å for As and 0.2 Å for Er", "bare_work_function_eV": 4.09}, "film": {"formula": "AuSn4", "space_group": "Ccce", "lattice_lengths_A": [6.533, 11.803, 6.516], "face": "(010)", "cells_in_the_ending": 1, "outer_planes_before_relaxing": "Au, Sn₄ at 1.5 Å (the cut goes through a plane of Au₂, and leaves it partly filled, with Au)", "on_the_relaxed_bare_face": "each element's outermost atom lies at a depth of 0.0 Å for Au and 0.5 Å for Sn", "note": "The lattice lengths are the unstrained crystal's, and the bare levels the strained film's.", "bare_work_function_eV": 4.2}, "fit": "2 cells of AuSn₄(010) on 5 of ErAs(100), with [10-1] along [01-3], in 82.3 Å² and 90 atoms; the film is strained by −1.5% and −1.8% in the plane and +2.0% along its normal", "values": {"work_of_separation_J_per_m2": 0.89, "shortest_distance_across_A": 2.49, "contact_potential_eV": 0.11}, "standard_errors": {}, "definitions": {"work_of_separation_J_per_m2": "The energy to part the interface into two relaxed slabs, with the film still strained.", "shortest_distance_across_A": "The shortest distance between an atom of the substrate and one of the film.", "contact_potential_eV": "The film's work function less the substrate's, on the bare faces that join."}, "search": ["the learned potential PET-MAD, with D3's dispersion, relaxed 32 placings, and has a work of separation of 0.95 J/m² for this one", "ErAs ends, before relaxing and in one cell of its face, in ErAs, ErAs at 2.9 Å", "AuSn₄ ends, before relaxing and in one cell of its face, in Au, Sn₄ at 1.5 Å (the cut goes through a plane of Au₂, and leaves it partly filled, with Au)", "the potential has no spin, and was given Y in place of Er"], "other_endings": [], "bonding": "shortest distance across 2.49 Å (Au–As, the film's atom first); contacts within 1.17 times their covalent radii and 0.7 Å of both atoms' shortest: Au–As 1.2 per nm² at 2.49 Å, Sn–As 4.9 per nm² at 2.81–2.86 Å, Au–Er 1.2 per nm² at 3.01 Å, Sn–Er 4.9 per nm² at 3.49–3.58 Å", "structure": {"cell_A": [[4.058, 8.116, 0.0], [-8.116, 4.058, 0.0], [0.0, 0.0, 38.4]], "symbols": "Er As Er As Er As Er As Er As Er As Er As Er As Er As Er As Er As Er As Er As Er As Er As Er As Er As Er As Er As Er As Er As Er As Er As Er As Er As Au Sn Sn Sn Sn Sn Sn Sn Sn Au Au Sn Sn Sn Sn Sn Sn Sn Sn Au Au Sn Sn Sn Sn Sn Sn Sn Sn Au Au Sn Sn Sn Sn Sn Sn Sn Sn Au", "substrate_atoms": 50, "positions_from_the_learned_potential_A": [[-4.06, 4.06, 7.16], [-2.03, 6.09, 7.01], [-2.03, 6.09, 9.96], [-4.06, 4.06, 9.99], [-4.06, 4.06, 12.88], [-2.03, 6.09, 12.88], [-2.04, 6.08, 15.78], [-4.06, 4.06, 15.85], [-4.05, 4.06, 18.78], [-2.03, 6.1, 18.74], [-4.06, 8.12, 7.16], [-2.03, 10.15, 7.01], [-2.03, 10.15, 9.96], [-4.06, 8.12, 9.99], [-4.06, 8.12, 12.88], [-2.03, 10.14, 12.88], [-2.01, 10.14, 15.78], [-4.05, 8.11, 15.81], [-4.08, 8.13, 18.7], [-2.02, 10.13, 18.74], [-0.0, 0.0, 7.16], [-6.09, 6.09, 7.01], [-6.09, 6.09, 9.96], [-0.0, 0.0, 9.99], [0.0, 0.0, 12.88], [-6.09, 6.09, 12.88], [-6.08, 6.07, 15.77], [-8.11, 4.06, 15.8], [-4.07, 12.13, 18.68], [-6.1, 6.08, 18.71], [-0.0, 4.06, 7.16], [2.03, 6.09, 7.01], [2.03, 6.09, 9.96], [-0.0, 4.06, 9.99], [0.0, 4.06, 12.88], [2.03, 6.09, 12.88], [2.03, 6.08, 15.68], [-0.0, 4.05, 15.8], [0.02, 4.1, 18.68], [2.03, 6.08, 18.39], [-0.0, 8.12, 7.16], [-2.03, 2.03, 7.01], [-2.03, 2.03, 9.96], [-0.0, 8.12, 9.99], [0.0, 8.12, 12.88], [-2.03, 2.03, 12.88], [-2.03, 2.04, 15.77], [-0.0, 8.12, 15.81], [0.02, 8.09, 18.7], [-2.02, 2.03, 18.7], [-2.04, 8.11, 31.39], [-4.32, 9.23, 30.8], [0.24, 6.99, 30.81], [1.11, 4.32, 30.84], [2.92, 7.84, 30.86], [-3.38, 8.79, 28.0], [-0.69, 7.44, 28.01], [1.34, 4.73, 27.95], [2.7, 7.46, 27.96], [1.01, 9.13, 26.4], [-1.03, 5.07, 26.4], [0.62, 3.37, 24.82], [-0.64, 0.69, 24.82], [-4.75, 9.45, 24.89], [0.67, 6.78, 24.89], [0.77, 3.96, 22.01], [3.28, 8.2, 22.01], [-4.0, 8.93, 22.12], [-0.08, 7.29, 22.13], [2.01, 6.09, 20.86], [-0.02, 2.02, 31.39], [-2.29, 3.14, 30.8], [-5.85, 4.96, 30.81], [-0.92, 10.4, 30.84], [-3.17, 5.81, 30.86], [-1.35, 2.71, 28.0], [-6.77, 5.41, 28.01], [-4.74, 2.7, 27.95], [-3.38, 5.43, 27.96], [-5.08, 7.1, 26.4], [-3.06, 11.16, 26.4], [-1.31, 9.52, 24.76], [-2.76, 6.73, 24.76], [-2.7, 3.37, 24.63], [-5.44, 4.74, 24.64], [-1.34, 9.87, 21.55], [-2.74, 6.34, 21.57], [-1.8, 2.69, 21.41], [-6.32, 5.41, 21.42], [-4.06, 4.04, 21.97]], "relaxed_positions_A": [[-4.06, 4.06, 7.16], [-2.03, 6.09, 7.01], [-2.03, 6.09, 9.96], [-4.06, 4.06, 9.99], [-4.06, 4.06, 12.88], [-2.03, 6.09, 12.88], [-2.04, 6.09, 15.73], [-4.06, 4.06, 15.79], [-4.06, 4.06, 18.68], [-2.03, 6.11, 18.67], [-4.06, 8.12, 7.16], [-2.03, 10.15, 7.01], [-2.03, 10.15, 9.96], [-4.06, 8.12, 9.99], [-4.06, 8.12, 12.88], [-2.03, 10.14, 12.88], [-2.01, 10.14, 15.73], [-4.05, 8.11, 15.77], [-4.09, 8.15, 18.6], [-2.03, 10.12, 18.67], [-0.0, 0.0, 7.16], [-6.09, 6.09, 7.01], [-6.09, 6.09, 9.96], [-0.0, 0.0, 9.99], [0.0, 0.0, 12.88], [-6.09, 6.09, 12.88], [-6.09, 6.07, 15.73], [-8.11, 4.06, 15.76], [-4.09, 12.14, 18.59], [-6.11, 6.09, 18.64], [-0.0, 4.06, 7.16], [2.03, 6.09, 7.01], [2.03, 6.09, 9.96], [-0.0, 4.06, 9.99], [0.0, 4.06, 12.88], [2.03, 6.09, 12.88], [2.03, 6.09, 15.66], [-0.01, 4.05, 15.76], [0.03, 4.09, 18.59], [2.03, 6.08, 18.36], [-0.0, 8.12, 7.16], [-2.03, 2.03, 7.01], [-2.03, 2.03, 9.96], [-0.0, 8.12, 9.99], [0.0, 8.12, 12.88], [-2.03, 2.03, 12.88], [-2.03, 2.04, 15.73], [-0.0, 8.12, 15.77], [0.03, 8.08, 18.6], [-2.01, 2.02, 18.63], [-2.04, 8.12, 31.45], [-4.32, 9.23, 30.85], [0.24, 7.0, 30.87], [1.12, 4.32, 30.9], [2.92, 7.85, 30.92], [-3.38, 8.8, 28.06], [-0.68, 7.44, 28.07], [1.35, 4.74, 28.01], [2.71, 7.46, 28.02], [1.01, 9.13, 26.46], [-1.02, 5.08, 26.45], [0.64, 3.39, 24.86], [-0.65, 0.67, 24.87], [-4.71, 9.44, 24.91], [0.63, 6.8, 24.91], [0.77, 3.98, 22.0], [3.28, 8.18, 22.0], [-3.99, 8.9, 22.1], [-0.08, 7.32, 22.1], [2.02, 6.08, 20.84], [-0.01, 2.03, 31.45], [-2.29, 3.14, 30.85], [-5.85, 4.97, 30.87], [-0.91, 10.41, 30.9], [-3.16, 5.82, 30.92], [-1.35, 2.71, 28.06], [-6.77, 5.41, 28.07], [-4.74, 2.71, 28.01], [-3.38, 5.43, 28.02], [-5.08, 7.1, 26.46], [-3.05, 11.16, 26.45], [-1.19, 9.77, 24.77], [-2.88, 6.47, 24.77], [-2.62, 3.34, 24.6], [-5.51, 4.79, 24.6], [-1.37, 9.88, 21.43], [-2.7, 6.34, 21.44], [-1.78, 2.69, 21.36], [-6.35, 5.42, 21.37], [-4.06, 4.05, 21.69]], "largest_force_eV_per_A": 0.063}, "notes_on_the_results": {"warnings": ["ErAs has few states at its Fermi level, which its faces, strain or doping can therefore move, and it's calculated without spin–orbit coupling.", "The joined cell has rearranged, moving an atom of Au in AuSn₄ by 1.3 Å, and another search could end elsewhere."]}, "run_times": ["structure search with the learned potential PET-MAD and D3 (90 atoms): 147 s on 16 vCPUs (AMD EPYC).", "r²SCAN+rVV10 relaxation of a slab in our DFT code, 3 runs (40 to 90 atoms): 65 to 199 s each on 16 vCPUs (AMD EPYC).", "r²SCAN+rVV10 single point of a slab in our DFT code (90 atoms): 283 s on 60 vCPUs (Intel Xeon).", "r²SCAN+rVV10 single point of a slab in our DFT code, 2 runs (40 to 50 atoms): 116 to 171 s each on 16 vCPUs (AMD EPYC)."]}